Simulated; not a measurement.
{"formula": "K2Hg7", "space_group": "P-3m1", "property": "Bader charges", "method": {"name": "r²SCAN, with Bader's analysis of the density", "program": "our DFT code", "known_error": "In our tests on over 100 crystals, our DFT code's and VASP's mean charges of an element differed by 0.01 e in the median, and by about 0.3 e at most, in perchlorates, where our DFT code's match a calculation with all the electrons."}, "notes": ["A Bader charge is not an oxidation state: in a salt it's usually smaller, and in an alloy it also counts how the atoms share the space.", "Our own script averages the atoms' charges, and gives any maximum of the density on a bond between two like atoms of a non-metal or metalloid to those atoms.", "Electrons between the atoms, as in an electride, count as an atom's unless the density has a maximum there.", "The values leave out spin–orbit coupling."], "values": {"mean_charges_e": {"K": 0.78, "Hg": -0.22}, "mean_basin_volumes_Å3": {"K": 21.9, "Hg": 31.6}}, "structure": {"cell": {"a": 6.967, "c": 6.304}, "sites": [["K", "2d", "1/3", "2/3", 0.1628], ["Hg", "1a", 0, 0, 0], ["Hg", "6i", 0.1822, 0.8178, 0.6693]], "relaxed_in": "r²SCAN", "starting_structure": "a calculated one from the Materials Project"}, "ground_state": {"method": "r²SCAN", "program": "our DFT code", "energy_above_hull_meV_per_atom": 0, "magnetic_order": "none"}, "run_times": {"this_property": ["Our DFT code, r²SCAN single point with Bader charges (9 atoms, 384 k-points): 19 s on 4 vCPUs (AMD EPYC)."]}}